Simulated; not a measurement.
{"formula": "InTaCl6", "space_group": "R-3m", "property": "band gap", "method": {"name": "HSE06, without phonons or spin–orbit coupling, but for the values that name the coupling", "program": "dft", "known_error": "We have no test on such crystals, and in our tests on other compounds of early transition metals HSE06 was usually wider than the measured gap, mostly an edge of absorption, by 0.4 to 1.0 eV."}, "notes": ["The change that spin–orbit coupling makes to the gap is from HSE06 made self-consistent with it.", "Coordinates of k are in the reciprocal axes of the conventional cell."], "caution": "The crystal's structure or ground state is in some doubt; see the notes after the results.", "values": {"band_gap_eV": 3.1, "gap_type": "indirect, but nearly direct", "valence_top_at": "zone-boundary point k = (0, 1, 0.5)", "conduction_bottom_at": "zone-boundary point k = (0.5, 0, 0.5)", "least_direct_gap_eV": 3.12, "least_direct_gap_at": "zone-boundary point k = (0, 1, 0.5)", "band_gap_with_spin_orbit_eV": 3.02, "gap_type_with_spin_orbit": "indirect", "least_direct_gap_with_spin_orbit_eV": 3.07}, "structure": {"cell": {"a": 9.416, "c": 8.436}, "sites": [["In", "3a", 0, 0, 0], ["Ta", "3b", 0, 0, 0.5], ["Cl", "18h", 0.1171, 0.8829, 0.6629]], "relaxed_in": "r²SCAN+rVV10", "starting_structure": "a calculated one from the Alexandria database"}, "ground_state": {"method": "r²SCAN+rVV10", "program": "dft", "energy_above_hull_meV_per_atom": 33, "band_gap_eV": 2.47, "band_gap_with_spin_orbit_eV": 2.39, "magnetic_order": "none"}, "notes_on_the_results": {"notes": ["The remaining notes are on the crystal's structure and ground state.", "The crystal's relaxation began in space group C2/m with 8 atoms in the primitive cell, and ended within 0.03 Å of the higher symmetry of space group R-3m.", "The crystal's strongest bonds, judged by their lengths, formed layers before its relaxation, and now form a three-dimensional network.", "Another structure of this formula, one built by analogy with a form of TlTaCl₆, in space group Cc, lies 24 meV per atom below the crystal."]}, "run_times": {"this_property": ["HSE06 single point with band energies, 2 runs (8 atoms): 13 s (18 k-points, bands at 3 k-points) and 14 s (45 k-points, bands at 7 k-points) on 16 vCPUs.", "HSE06+SOC single point with band energies (8 atoms, 18 k-points, bands at 3 k-points): 48 s on 16 vCPUs (AMD EPYC).", "Together these used 20 vCPU-minutes."]}}